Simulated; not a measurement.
{"material": "amorphous SiO₂/largely crystalline HfO₂ with an oxide layer of 75% Sc and 25% Ag", "family": "dipole layers between amorphous silica and largely crystalline hafnia", "design": {"dopant": "Sc", "codopant": "Ag", "share": 25}, "added_cations_1e14_per_cm2": {"Ag": 1.81, "Sc": 5.44}, "method": "Learned potentials made this structure. NEP89 quenched the two films, and PET-MAD relaxed them, and then, with every mass set to 25 u, melted the middle of the stack at 5000 K, held it at 3200 K for 4.5 ps, cooled it to 1400 K in 9 ps and then to 100 K, and relaxed it. r²SCAN at 500 eV (PAW, Γ point, dipole correction) then relaxed it for up to 12 steps, towards 0.12 eV/Å. Atoms tagged 0 stayed where the potentials put them, and those tagged 2 moved as one body. The undoped stacks' and crystalline oxides' values were calculated beforehand in the DFT code, with the same PAW files. A threshold shift is the vacuum step of a blank, which is the same stack with a layer of HfO₂, less this stack's.", "check_against_measurements": "This method missed its check: for six elements, differences between mean shifts were 0.32 V off, where 0.25 was allowed and predicting no change gives 0.44. That supports a large change's direction, and not its size. The other quantities are unchecked. No measured shift was compared for Ag. Measured with Sc alone, in other stacks: −0.05 V for a whole film of its oxide, with fixed charge taken out (Adachi et al., ECS Transactions 11(4), 157, 2007).", "limits": "There is no silicon channel, gate metal or fixed charge, and the layer was put at the interface by hand. The potentials have no explicit long-range electrostatics. PET-MAD's energies favour large dipoles more than r²SCAN's do, so it probably exaggerates differences between layers. The slab's free faces can set its gap. The melt's height is fixed by an assumed volume for each oxide, which the added thickness mostly repeats.", "note": "This is one small glass. Its step scatters from glass to glass by 0.6 to 1.2 V, depending on the layer, so only the mean of many is a prediction. A state's shares are as the DFT code divides it among the atoms, and another division would give other shares.", "zero_of_the_shifts": "The blank only adds HfO₂ to HfO₂, which should shift nothing, yet its vacuum step lies 0.26 ± 0.05 V from that of the stack with no layer, for an unknown cause. So the zero of these shifts is unsure by about that much, and those from the blank were mostly more negative than the measured ones.", "threshold_shift_of_all_cells_V": {"mean": -0.388, "standard_error": 0.074, "cells": 125, "mean_from_the_stack_with_no_layer": -0.122}, "r2SCAN": {"vacuum_step_hafnia_less_silica_eV": 1.341, "slab_gap_eV": 1.212, "highest_filled_state_shares": {"Si": 0.0, "O": 0.45, "Hf": 0.03, "Sc": 0.02, "Ag": 0.5}, "lowest_empty_state_shares": {"Si": 0.44, "O": 0.53, "Hf": 0.0, "Sc": 0.0, "Ag": 0.02}, "threshold_shift_V": -2.967, "largest_force_left_eV_per_angstrom": 0.068, "dopants": {"Ag": {"effective_coordination_number": 2.55, "oxygen_bond_angstrom": 2.289, "share_of_its_oxygens_on_Si": 0.6, "share_of_its_oxygens_on_Hf": 0.2}, "Sc": {"effective_coordination_number": 5.03, "oxygen_bond_angstrom": 2.091, "share_of_its_oxygens_on_Si": 0.48, "share_of_its_oxygens_on_Hf": 0.57}}, "Si_O_Si_bridges": 41, "oxygens_on_one_Si": 13, "O_O_bonds": 0}, "structure_from_the_learned_potentials": {"cell_angstrom": [10.5, 10.5, 29.0], "elements": "Si Si O O Si O O Si O Si Si Si O O O O Si Si O O O O Si O O O O O Si O Si O O O O O Si O Si O Si O O O O O O O O O Si O Si Si Si Si O Si O O O O O Si Si O O O O O O Si O O O O O O Hf O O O O O Hf O O Hf O Hf O O Hf O O O Hf Hf O Hf Hf O O Hf O O O O Hf Hf O Hf Hf Hf O O O O Hf O O O O O O O Hf O Hf Hf O O Hf O O O O Hf Hf Hf O Hf O O Sc O O Ag Ag Sc O Sc O Sc O Sc O O Sc O O O", "tags": "100111101110010111010010101001011010100111000111111010001110000100111010112212212112222221111121121222211212222121211112221111112122212121211122111111111111111111", "positions_angstrom": [[6.15, 1.453, 12.51], [10.06, 7.42, 6.443], [2.42, 7.739, 7.582], [3.486, 7.945, 9.873], [0.636, 10.349, 12.265], [0.646, 3.378, 9.612], [6.667, 4.941, 10.59], [6.4, 3.985, 6.99], [5.544, 9.32, 10.043], [3.367, 0.018, 13.023], [8.271, 9.726, 16.183], [7.18, 6.887, 6.137], [9.618, 8.591, 7.495], [3.507, 9.838, 11.545], [2.889, 2.609, 8.506], [0.889, 10.175, 10.583], [8.923, 0.944, 13.883], [7.906, 4.373, 9.74], [6.654, 5.325, 6.047], [9.652, 2.192, 14.625], [2.307, 5.9, 5.786], [6.117, 7.909, 5.406], [5.349, 4.29, 11.281], [0.992, 3.598, 6.98], [4.22, 4.144, 10.128], [8.722, 7.001, 5.577], [0.099, 3.707, 12.177], [6.251, 1.048, 8.553], [8.091, 9.01, 7.86], [5.762, 2.906, 11.958], [3.432, 8.661, 8.432], [10.307, 7.483, 15.637], [4.752, 0.878, 13.139], [0.709, 1.144, 8.427], [8.606, 2.985, 10.3], [4.889, 4.062, 7.559], [10.025, 3.769, 10.722], [2.571, 5.163, 8.26], [4.986, 8.916, 6.031], [9.753, 0.633, 12.486], [1.518, 0.103, 9.253], [9.514, 9.458, 17.282], [0.806, 8.001, 5.539], [0.138, 6.085, 7.204], [6.625, 2.439, 6.408], [7.069, 4.357, 16.162], [7.242, 8.421, 16.249], [8.207, 6.427, 14.329], [8.925, 10.019, 14.686], [9.288, 5.234, 10.182], [4.456, 6.566, 13.207], [2.778, 10.134, 8.424], [9.686, 6.188, 14.857], [1.266, 2.675, 8.314], [3.678, 4.028, 8.626], [6.469, 0.862, 6.929], [4.788, 5.19, 12.449], [4.437, 8.654, 10.997], [6.746, 0.689, 11.204], [7.447, 4.266, 8.189], [7.717, 10.283, 6.872], [4.834, 8.659, 7.638], [3.55, 8.438, 5.345], [6.625, 10.489, 9.788], [1.484, 5.181, 7.034], [7.299, 7.582, 7.622], [1.899, 0.767, 12.789], [7.951, 9.625, 9.349], [0.592, 8.828, 12.718], [5.354, 0.035, 6.004], [4.998, 7.735, 12.174], [2.321, 7.546, 5.967], [1.678, 0.609, 16.199], [4.679, 9.286, 17.685], [3.604, 4.381, 23.604], [6.049, 7.876, 23.652], [7.834, 0.996, 20.104], [6.369, 6.124, 21.84], [7.486, 0.876, 22.12], [7.11, 9.756, 18.466], [3.648, 6.12, 21.644], [7.589, 0.712, 16.426], [2.483, 7.759, 20.011], [8.903, 9.623, 21.643], [7.486, 4.375, 22.126], [8.857, 7.876, 23.601], [3.603, 0.876, 23.595], [2.237, 7.873, 22.122], [6.044, 0.871, 23.645], [1.182, 4.372, 18.386], [2.683, 5.696, 17.849], [0.314, 6.02, 13.67], [8.829, 9.726, 19.507], [9.844, 4.697, 15.548], [8.85, 0.878, 23.596], [5.106, 6.514, 14.688], [0.566, 8.011, 17.524], [10.151, 6.123, 23.229], [10.135, 8.064, 19.368], [2.238, 4.375, 22.126], [4.902, 9.621, 23.223], [6.368, 2.626, 21.838], [1.123, 9.624, 21.842], [6.497, 4.383, 18.223], [2.425, 4.414, 20.033], [6.048, 4.371, 23.655], [10.227, 4.354, 19.788], [8.896, 2.629, 21.644], [4.9, 6.122, 23.231], [2.234, 0.876, 22.124], [3.647, 2.632, 21.645], [9.114, 6.175, 19.505], [7.489, 7.873, 22.125], [3.951, 2.583, 19.518], [1.118, 6.123, 21.835], [10.191, 0.768, 19.313], [7.702, 4.473, 19.962], [7.704, 7.821, 19.992], [9.112, 2.564, 19.55], [8.855, 4.381, 23.601], [3.65, 9.621, 21.639], [1.117, 2.624, 21.834], [2.43, 0.87, 19.927], [7.702, 6.25, 17.983], [2.316, 4.379, 15.237], [10.455, 2.774, 17.694], [1.276, 1.084, 18.058], [4.967, 7.789, 19.726], [10.15, 9.623, 23.231], [3.768, 6.122, 19.524], [0.799, 7.871, 23.651], [0.793, 0.876, 23.653], [4.899, 2.624, 23.23], [4.858, 0.734, 19.427], [0.798, 4.372, 23.652], [4.971, 4.467, 19.64], [3.606, 7.874, 23.594], [3.576, 9.487, 19.5], [10.148, 2.624, 23.228], [6.369, 7.908, 18.319], [2.508, 2.713, 18.099], [5.831, 0.728, 17.574], [6.373, 9.622, 21.832], [8.896, 6.126, 21.643], [6.835, 6.324, 15.732], [1.978, 9.514, 18.117], [5.301, 2.706, 17.911], [9.81, 6.916, 11.765], [3.429, 2.587, 15.613], [3.187, 9.804, 16.215], [2.315, 7.743, 16.119], [8.674, 3.085, 16.232], [0.078, 6.074, 17.961], [0.667, 3.93, 14.15], [2.896, 6.654, 13.494], [3.414, 5.975, 16.011], [4.531, 0.792, 16.088], [3.121, 9.427, 14.166], [1.498, 7.799, 14.203], [5.236, 6.194, 17.42], [7.877, 2.846, 18.043], [7.377, 1.414, 13.547]]}, "structure_after_r2SCAN": {"cell_angstrom": [10.5, 10.5, 29.0], "elements": "Si Si O O Si O O Si O Si Si Si O O O O Si Si O O O O Si O O O O O Si O Si O O O O O Si O Si O Si O O O O O O O O O Si O Si Si Si Si O Si O O O O O Si Si O O O O O O Si O O O O O O Hf O O O O O Hf O O Hf O Hf O O Hf O O O Hf Hf O Hf Hf O O Hf O O O O Hf Hf O Hf Hf Hf O O O O Hf O O O O O O O Hf O Hf Hf O O Hf O O O O Hf Hf Hf O Hf O O Sc O O Ag Ag Sc O Sc O Sc O Sc O O Sc O O O", "tags": "100111101110010111010010101001011010100111000111111010001110000100111010112212212112222221111121121222211212222121211112221111112122212121211122111111111111111111", "positions_angstrom": [[6.148, 1.618, 12.438], [10.06, 7.42, 6.443], [2.42, 7.739, 7.582], [3.493, 7.974, 9.879], [0.59, 10.598, 12.275], [0.613, 3.401, 9.586], [6.636, 5.117, 10.523], [6.4, 3.985, 6.99], [5.498, 9.415, 10.03], [3.334, 0.211, 12.944], [8.126, 10.075, 16.154], [7.18, 6.887, 6.137], [9.618, 8.591, 7.495], [3.441, 9.915, 11.51], [2.889, 2.609, 8.506], [0.83, 10.285, 10.598], [8.888, 1.25, 13.869], [7.892, 4.482, 9.741], [6.654, 5.325, 6.047], [9.545, 2.536, 14.602], [2.307, 5.9, 5.786], [6.117, 7.909, 5.406], [5.334, 4.456, 11.256], [0.992, 3.598, 6.98], [4.211, 4.212, 10.108], [8.722, 7.001, 5.577], [0.132, 3.995, 12.134], [6.251, 1.048, 8.553], [8.091, 9.01, 7.86], [5.792, 3.068, 11.87], [3.432, 8.661, 8.432], [10.239, 7.782, 15.659], [4.739, 1.029, 12.997], [0.709, 1.144, 8.427], [8.582, 3.128, 10.376], [4.889, 4.062, 7.559], [10.028, 3.915, 10.697], [2.571, 5.163, 8.26], [4.986, 8.916, 6.031], [9.749, 0.955, 12.479], [1.531, 0.124, 9.279], [9.361, 9.82, 17.257], [0.806, 8.001, 5.539], [0.138, 6.085, 7.204], [6.625, 2.439, 6.408], [6.933, 4.715, 16.147], [7.097, 8.776, 16.197], [8.125, 6.738, 14.338], [8.851, 10.341, 14.68], [9.288, 5.349, 10.069], [4.363, 6.737, 13.162], [2.778, 10.134, 8.424], [9.595, 6.5, 14.89], [1.266, 2.675, 8.314], [3.678, 4.028, 8.626], [6.469, 0.862, 6.929], [4.719, 5.352, 12.397], [4.407, 8.743, 11.005], [6.769, 0.793, 11.173], [7.447, 4.266, 8.189], [7.717, 10.283, 6.872], [4.834, 8.659, 7.638], [3.55, 8.438, 5.345], [6.629, 10.525, 9.803], [1.484, 5.181, 7.034], [7.299, 7.582, 7.622], [1.908, 1.007, 12.656], [7.931, 9.626, 9.344], [0.487, 9.116, 12.807], [5.354, 0.035, 6.004], [5.051, 7.872, 12.164], [2.321, 7.546, 5.967], [1.519, 1.002, 16.153], [4.491, 9.692, 17.661], [3.298, 4.762, 23.572], [5.743, 8.256, 23.62], [7.55, 1.366, 20.062], [6.063, 6.504, 21.808], [7.18, 1.257, 22.087], [6.908, 10.122, 18.4], [3.342, 6.501, 21.611], [7.436, 1.061, 16.368], [2.191, 8.144, 19.943], [8.597, 10.004, 21.611], [7.18, 4.756, 22.094], [8.551, 8.257, 23.568], [3.297, 1.257, 23.563], [1.932, 8.254, 22.089], [5.738, 1.252, 23.612], [0.904, 4.735, 18.367], [2.431, 6.057, 17.838], [0.214, 6.306, 13.69], [8.587, 10.106, 19.494], [9.749, 5.01, 15.577], [8.545, 1.259, 23.564], [4.966, 6.707, 14.65], [0.397, 8.369, 17.571], [9.845, 6.504, 23.196], [9.877, 8.442, 19.356], [1.932, 4.756, 22.094], [4.596, 10.002, 23.191], [6.062, 3.007, 21.805], [0.817, 10.005, 21.809], [6.249, 4.738, 18.197], [2.142, 4.781, 20.002], [5.742, 4.752, 23.623], [9.942, 4.708, 19.755], [8.59, 3.01, 21.611], [4.594, 6.503, 23.199], [1.928, 1.256, 22.092], [3.341, 3.012, 21.613], [8.851, 6.552, 19.486], [7.183, 8.254, 22.093], [3.672, 2.971, 19.482], [0.812, 6.504, 21.802], [9.93, 1.144, 19.278], [7.421, 4.835, 19.911], [7.428, 8.193, 19.953], [8.83, 2.921, 19.528], [8.549, 4.762, 23.569], [3.344, 10.002, 21.607], [0.811, 3.005, 21.802], [2.165, 1.252, 19.874], [7.476, 6.622, 17.939], [2.215, 4.76, 15.186], [10.182, 3.129, 17.658], [1.029, 1.45, 18.009], [4.699, 8.157, 19.672], [9.844, 10.004, 23.198], [3.482, 6.503, 19.534], [0.493, 8.252, 23.619], [0.488, 1.256, 23.621], [4.594, 3.005, 23.198], [4.603, 1.129, 19.375], [0.492, 4.752, 23.619], [4.698, 4.857, 19.59], [3.301, 8.255, 23.562], [3.344, 9.88, 19.469], [9.842, 3.005, 23.196], [6.129, 8.29, 18.287], [2.243, 3.091, 18.048], [5.657, 1.137, 17.552], [6.068, 10.003, 21.8], [8.591, 6.507, 21.611], [6.715, 6.672, 15.721], [1.783, 9.902, 18.066], [5.029, 3.098, 17.872], [9.758, 7.033, 11.784], [3.323, 2.975, 15.569], [3.028, 10.187, 16.181], [2.255, 8.089, 16.088], [8.495, 3.399, 16.233], [-0.155, 6.452, 17.989], [0.571, 4.242, 14.174], [2.8, 6.969, 13.268], [3.317, 6.315, 16.085], [4.407, 1.164, 16.022], [3.059, 9.71, 14.147], [1.45, 8.05, 14.204], [5.039, 6.558, 17.357], [7.584, 3.141, 18.008], [7.345, 1.666, 13.488]]}, "run_times": ["melt and quench of 2 cells with the learned potential PET-MAD, 64 runs (162 atoms): 1,986 to 4,595 s each on 4 vCPUs (AMD EPYC, Intel Xeon).", "r²SCAN relaxation, 125 runs (162 atoms): 136 to 668 s each on 16 vCPUs (AMD EPYC, Intel Xeon).", "HSE06 single point, 4 runs (162 atoms): 524 to 683 s each on 16 vCPUs (AMD EPYC)."]}